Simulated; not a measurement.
{"formula": "Li3NbO4", "space_group": "I-43m", "property": "a calculation that gave no result", "of": {"calculation": "a search for hops corrected by DFT", "settings": {"ion": "Li", "by": "interstitial", "directions": 1}}, "method": {"name": "a search for hops corrected by DFT, for the crystal as relaxed in r²SCAN", "program": "UPET 0.3.1, and the DFT code"}, "notes": ["The remaining notes are on the crystal's structure and ground state.", "In a wide-gap oxide of Ti, V, Nb, Ta, Mo or W, the gap in r²SCAN is typically 0 to 15% below the measured edge of absorption, by our tests."], "structure": {"cell": {"a": 8.397}, "sites": [["Li", "24g", 0.121, 0.121, 0.3938], ["Nb", "8c", 0.3594, 0.3594, 0.3594], ["O", "8c", 0.1134, 0.1134, 0.1134], ["O", "24g", 0.1229, 0.1229, 0.6373]], "relaxed_in": "r²SCAN", "starting_structure": "a measured one from the Crystallography Open Database"}, "ground_state": {"method": "r²SCAN", "program": "dft", "energy_above_hull_meV_per_atom": 0, "magnetic_order": "none"}, "notes_on_the_results": {"notes": ["No barrier is given for interstitial Li, since one candidate hop's saddle wasn't reached or wasn't sought, and the learned potential's rough energy halfway along it leaves open that this hop gives a lower path. The search ran in the learned potential PET-MAD, in a supercell of 64 atoms that repeats every 8.4 Å, with the crystal's lattice held. The interstitial is made by adding Li⁺, against a uniform background charge. As the potential relaxes it, without DFT, the interstitial can rest in several forms. Form A is at (0.00, 0.25, 0.50), with 4 O at 1.85 Å and 4 Li at 2.14 Å. Form B, which is 0.08 eV higher, is at (0.00, 0.00, 0.50), with 4 O at 1.85 Å and 4 Li at 2.11 Å. Form C, which is 0.59 eV higher, is at (0.26, 0.05, 0.26), with 4 O at 1.72 to 1.97 Å and 1 Nb at 2.37 Å. In r²SCAN, with the potential's correction for the cell's size, form A is the lowest, and form B is 0.07 eV higher. Energies are counted from the interstitial's lowest form, and the potential's values, with the same correction for the cell's size, are in brackets. Those, and the lengths of the hops, come from structures that the potential relaxed and DFT didn't. The interstitial's hop calculated in r²SCAN is one from form A to form A, in which 2 atoms move together, by 1.73 and 1.73 Å, with its saddle at 0.38 eV (0.37). For the lowest interstitial, the form that is 0.07 eV higher and the saddle at 0.38 eV, DFT's energy is that of a structure which the potential relaxed and DFT didn't. The potential's own energies, on structures that it relaxed and DFT didn't, give 0.37 eV. Taken as they stand, DFT's give a path in all three directions at 0.38 eV, which includes −0.02 eV for the cell's size, from structures that the potential relaxed and DFT didn't. That figure fails a check, so it may be far off, and doesn't count as a value. In the supercell the potential has 0.39 eV for the saddle that limits its own easiest path, and on the same structures, with no atom moved, a second potential, PET-OMat, has 0.41 eV."]}, "run_times": {"this_calculation": ["The learned potential PET-MAD, relaxations and nudged elastic bands for an interstitial's hops (65 atoms, at least 2 paths, minima and saddles relaxed again with 257 atoms): 4.3 min on 16 vCPUs (AMD EPYC).", "The learned potential PET-MAD, finite-difference Hessian to precondition DFT's steps, 3 runs (65 atoms): 48 to 49 s each on 4 vCPUs (Intel Xeon), summing to 2.4 min.", "r²SCAN single point, 3 runs (65 atoms, 1 k-point, charged cell): 13 to 16 s each on 4 vCPUs (AMD EPYC), summing to 44 s.", "Together these used 81 vCPU-minutes."]}}